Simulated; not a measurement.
{"formula": "C10H16Br2N2Ni", "space_group": "P-1", "property": "electric field gradients and quadrupole couplings", "method": {"name": "r²SCAN+rVV10", "program": "our DFT code", "known_error": "In our tests on 74 crystals, none a known magnet or with a U, 83 quadrupole couplings lay typically 10% from the measured ones, but small ones can be far off, and in four salts with nearly degenerate d orbitals Fe's Mössbauer splittings were mostly 1.6 to 3 times too large."}, "notes": ["The gradients are for atoms at rest. Vzz is the tensor's principal value of largest size. A coupling is the size of eQVzz/h, for the isotope's tabulated quadrupole moment Q (Stone, IAEA, INDC(NDS)-0833, 2021). A site's number counts its element's sites in the structure's order.", "The gradient at Ni is less sure than the known error says. In our repeats of gradients over 0.3 × 10²¹ V/m² that passed our other checks, our DFT code's and VASP's sizes differed by over a quarter at 17 of 48 sites of Ni and 12 of 44 of Ir, against 4% of all others.", "The gradients are those of the magnetic state, whose order, uneven filling of the orbitals or slight distortion can give a site a gradient or an asymmetry that the structure's symmetry forbids. Where it makes a site's atoms differ, the largest is given. An NQR line leaves out the hyperfine field of that order, which would split it.", "Our tests had no ²H, and no ¹⁴N in a molecule. Where water or a CH₃, NH₃ or NH₄ group turns, a measured coupling is an average, and can be far smaller.", "The remaining notes are on the crystal's structure and ground state.", "Without a U, the gap in r²SCAN+rVV10 of a compound with moments on an open d shell can be several times too narrow.", "r²SCAN+rVV10 can choose the wrong magnetic order, or give one to a crystal that really has none."], "caution": "Some of these results are doubtful; see the notes after them.", "structure": {"cell": {"a": 7.84, "b": 8.446, "c": 10.318, "alpha": 75.7, "beta": 90.07, "gamma": 71.97}, "sites": [["N", "2i", 0.1995, 0.0401, 0.1901], ["N", "2i", 0.1953, 0.7009, 0.3822], ["H", "2i", -0.0063, 0.5385, 0.8152], ["H", "2i", 0.0477, 0.6473, 0.9278], ["H", "2i", 0.0729, 0.7162, 0.7547], ["H", "2i", 0.0536, 0.6692, 0.5488], ["H", "2i", 0.1321, 0.0537, 0.1007], ["H", "2i", 0.2108, 0.3518, 0.6308], ["H", "2i", 0.2631, 0.2005, 0.2923], ["H", "2i", 0.2726, 0.2846, -0.0127], ["H", "2i", 0.2596, 0.7663, 0.1027], ["H", "2i", 0.3038, 0.4172, 0.088], ["H", "2i", 0.4614, 0.21, 0.108], ["H", "2i", 0.4573, 0.9003, 0.2852], ["H", "2i", 0.4498, 0.9596, 0.1091], ["H", "2i", 0.4518, 0.2147, 0.4954], ["H", "2i", 0.4905, 0.6678, 0.1519], ["H", "2i", 0.4757, 0.6026, 0.7092], ["Ni", "2i", 0.0476, 0.9481, 0.3308], ["C", "2i", 0.0114, 0.3351, 0.1729], ["C", "2i", 0.1589, 0.6023, 0.4952], ["C", "2i", 0.2046, 0.2146, 0.1923], ["C", "2i", 0.2465, 0.4273, 0.54], ["C", "2i", 0.3185, 0.2844, 0.0875], ["C", "2i", 0.3242, 0.6292, 0.309], ["C", "2i", 0.3638, 0.7406, 0.1834], ["C", "2i", 0.3784, 0.9133, 0.1935], ["C", "2i", 0.3794, 0.3515, 0.4649], ["C", "2i", 0.4189, 0.4533, 0.3496], ["Br", "2i", 0.1479, 0.0821, 0.8461], ["Br", "2i", 0.2115, -0.002, 0.5283]], "relaxed_in": "r²SCAN+rVV10", "starting_structure": "a measured one from the Crystallography Open Database"}, "values": {"sites": {"N1": {"Vzz_1e21_V_per_m2": -6.03, "asymmetry": 0.37, "isotope": "14N", "quadrupole_coupling_size_MHz": 2.98, "highest_NQR_line_MHz": 2.51}, "N2": {"Vzz_1e21_V_per_m2": -5.69, "asymmetry": 0.03, "isotope": "14N", "quadrupole_coupling_size_MHz": 2.81, "highest_NQR_line_MHz": 2.13}, "H1": {"Vzz_1e21_V_per_m2": 2.76, "asymmetry": 0.02, "isotope": "2H", "quadrupole_coupling_size_MHz": 0.191, "highest_NQR_line_MHz": 0.144}, "H2": {"Vzz_1e21_V_per_m2": 2.77, "asymmetry": 0.03, "isotope": "2H", "quadrupole_coupling_size_MHz": 0.191, "highest_NQR_line_MHz": 0.145}, "H3": {"Vzz_1e21_V_per_m2": 2.74, "asymmetry": 0.04, "isotope": "2H", "quadrupole_coupling_size_MHz": 0.189, "highest_NQR_line_MHz": 0.144}, "H4": {"Vzz_1e21_V_per_m2": 2.79, "asymmetry": 0.08, "isotope": "2H", "quadrupole_coupling_size_MHz": 0.193, "highest_NQR_line_MHz": 0.148}, "H5": {"Vzz_1e21_V_per_m2": 3.09, "asymmetry": 0.12, "isotope": "2H", "quadrupole_coupling_size_MHz": 0.213, "highest_NQR_line_MHz": 0.167}, "H6": {"Vzz_1e21_V_per_m2": 2.75, "asymmetry": 0.06, "isotope": "2H", "quadrupole_coupling_size_MHz": 0.19, "highest_NQR_line_MHz": 0.145}, "H7": {"Vzz_1e21_V_per_m2": 2.65, "asymmetry": 0.04, "isotope": "2H", "quadrupole_coupling_size_MHz": 0.183, "highest_NQR_line_MHz": 0.139}, "H8": {"Vzz_1e21_V_per_m2": 2.72, "asymmetry": 0.03, "isotope": "2H", "quadrupole_coupling_size_MHz": 0.188, "highest_NQR_line_MHz": 0.142}, "H9": {"Vzz_1e21_V_per_m2": 2.61, "asymmetry": 0.03, "isotope": "2H", "quadrupole_coupling_size_MHz": 0.181, "highest_NQR_line_MHz": 0.137}, "H10": {"Vzz_1e21_V_per_m2": 2.82, "asymmetry": 0.02, "isotope": "2H", "quadrupole_coupling_size_MHz": 0.195, "highest_NQR_line_MHz": 0.147}, "H11": {"Vzz_1e21_V_per_m2": 2.73, "asymmetry": 0.02, "isotope": "2H", "quadrupole_coupling_size_MHz": 0.188, "highest_NQR_line_MHz": 0.142}, "H12": {"Vzz_1e21_V_per_m2": 2.7, "asymmetry": 0.06, "isotope": "2H", "quadrupole_coupling_size_MHz": 0.187, "highest_NQR_line_MHz": 0.143}, "H13": {"Vzz_1e21_V_per_m2": 2.69, "asymmetry": 0.07, "isotope": "2H", "quadrupole_coupling_size_MHz": 0.186, "highest_NQR_line_MHz": 0.142}, "H14": {"Vzz_1e21_V_per_m2": 2.82, "asymmetry": 0.04, "isotope": "2H", "quadrupole_coupling_size_MHz": 0.195, "highest_NQR_line_MHz": 0.148}, "H15": {"Vzz_1e21_V_per_m2": 2.75, "asymmetry": 0.06, "isotope": "2H", "quadrupole_coupling_size_MHz": 0.19, "highest_NQR_line_MHz": 0.145}, "H16": {"Vzz_1e21_V_per_m2": 2.86, "asymmetry": 0.06, "isotope": "2H", "quadrupole_coupling_size_MHz": 0.198, "highest_NQR_line_MHz": 0.152}, "Ni": {"Vzz_1e21_V_per_m2": -3.95, "asymmetry": 0.47, "isotope": "61Ni", "quadrupole_coupling_size_MHz": 15.5, "highest_NQR_line_MHz": 8.02}, "C1": {"Vzz_1e21_V_per_m2": 0.46, "asymmetry": 0.38}, "C2": {"Vzz_1e21_V_per_m2": 2.88, "asymmetry": 0.98}, "C3": {"Vzz_1e21_V_per_m2": 2.81, "asymmetry": 0.39}, "C4": {"Vzz_1e21_V_per_m2": 2.98, "asymmetry": 0.04}, "C5": {"Vzz_1e21_V_per_m2": 0.64, "asymmetry": 0.4}, "C6": {"Vzz_1e21_V_per_m2": 2.84, "asymmetry": 0.83}, "C7": {"Vzz_1e21_V_per_m2": 0.8, "asymmetry": 0.98}, "C8": {"Vzz_1e21_V_per_m2": 2.53, "asymmetry": 0.45}, "C9": {"Vzz_1e21_V_per_m2": 4.12, "asymmetry": 0.03}, "C10": {"Vzz_1e21_V_per_m2": 2.69, "asymmetry": 0.23}, "Br1": {"Vzz_1e21_V_per_m2": 20.0, "asymmetry": 0.24, "Vzz_axis": "towards a neighbouring Ni", "isotope": "79Br", "quadrupole_coupling_size_MHz": 150, "highest_NQR_line_MHz": 75.5}, "Br2": {"Vzz_1e21_V_per_m2": -14.0, "asymmetry": 0.83, "Vzz_axis": "at 87° to its shortest bond (to Ni)", "isotope": "79Br", "quadrupole_coupling_size_MHz": 104, "highest_NQR_line_MHz": 57.9}}}, "ground_state": {"method": "r²SCAN+rVV10", "program": "our DFT code", "energy_above_hull_meV_per_atom": 133, "magnetic_order": "antiferromagnetic"}, "notes_on_the_results": {"notes": ["By Löwdin's projections, Br1's p orbital along the axis of Vzz holds 1.77 electrons, and the two across it 1.94 each on average; Br2's p orbital along the axis of Vzz holds 1.94 electrons, and the two across it 1.82 each on average. These counts move charge from anions to cations, so they compare only between sites with like neighbours, and to about 0.03 electron. In our tests an imbalance of under 0.2 electron followed the gradient poorly.", "Where the asymmetry is near 1, Vzz's sign and axis say little.", "The remaining notes are on the crystal's structure and ground state.", "Its volume ends 6% smaller than in the measured structure from which it began. The calculation leaves out thermal and zero-point expansion."]}, "run_times": {"this_property": ["Our DFT code, r²SCAN+rVV10 single point with electric field gradients (62 atoms, 75 k-points, spin-polarised): 3.5 min on 16 vCPUs (Intel Xeon).", "Our DFT code, r²SCAN+rVV10 single point (62 atoms, 75 k-points, spin-polarised): 3.1 min on 16 vCPUs (AMD EPYC).", "Together these used 1.8 vCPU-hours."]}}